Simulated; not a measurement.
{"series": "Ta(CH3)3Cl2* + H* → Ta(CH3)3Cl* + HCl* on TaSi₂(10-12)", "what_changes": "the layer that covers the face", "about": "These values are gathered from the members' own records, and the series may have further members that aren't given here. A pair of members is compared in the methods that have both. The methods disagree on it if two put it in opposite orders, each by more than any stated margin, and it's otherwise too close to tell if one is within that margin. Signs are counted likewise. A percentage is null where the mean size is within the margin. Agreement between methods doesn't show that they're right.", "quantities": [{"quantity": "the top above the reactants, in eV", "methods_and_checks": ["Plane-wave PAW DFT. rev-vdW-DF2 made the structures and vibrations, from starts that learned potentials proposed, and r²SCAN+rVV10, optB88-vdW and RPBE are single points on those structures. optB88-vdW is close kin to rev-vdW-DF2, so their agreement shows little. RPBE has no dispersion, so it binds large fragments too weakly, to the slab and to each other. A star marks what is adsorbed. Energies are electronic, with no zero-point energy unless they say so. PET-MAD ran with D3 dispersion. A covered cell keeps its whole layer, and no barrier to getting through that is counted. Against 15 barriers of small molecules on Ru, Rh, Ir and NiAl, derived from measurements (three are those of functionals that match molecular beams, one of them RPBE), the mean absolute error was 0.41 eV (46% of the mean size) in rev-vdW-DF2, 0.50 (55%) in r²SCAN+rVV10, 0.35 (39%) in optB88-vdW and 0.16 (18%) in RPBE. On average rev-vdW-DF2 put the 7 from the gas 0.56 eV (77%) too low, the 5 splittings on the surface 0.29 eV (31%) too low and the 3 recombinations 0.28 eV (22%) too high. In rev-vdW-DF2, 29 differences between them of over 0.2 eV (0.87 on average) were 58% off, and 86% had the right sign. So rev-vdW-DF2 missed our pass mark (0.2 eV and 25%, with differences under 50% off and 85% right in sign). RPBE met it. Trends between faces are barely tested. No measured case had a halogen, a precursor or a large ligand, or was on Mo or a silicide. That check is of clean faces. Among spectators only two values were checked, water's binding among O on Ru and CO's barrier to burning among O on Rh (with 0.44 of a layer, against the measured 0.5), and the mean absolute error was 0.18 eV (20% of the mean size) in rev-vdW-DF2, 0.33 (37%) in r²SCAN+rVV10, 0.18 (21%) in optB88-vdW and 0.27 (30%) in RPBE. These are too few for a pass."], "members": [{"member": "none", "rev-vdW-DF2": 1.37, "r²SCAN+rVV10": 1.47, "optB88-vdW": 1.35, "RPBE": 1.15}, {"member": "H*, 21 in the cell, or 13.8 a nm²", "note": "Its own record lists doubts. ", "rev-vdW-DF2": 2.1, "r²SCAN+rVV10": 2.22, "optB88-vdW": 2.17, "RPBE": 2.22}], "agreement": {"margin": 0.05, "all methods but RPBE": {"on_each_member's_sign": {"agree": 2, "disagree": 0}, "on_each_pair's_order": {"agree": 1, "disagree": 0}}, "all methods": {"on_each_member's_sign": {"agree": 2, "disagree": 0}, "on_each_pair's_order": {"agree": 1, "disagree": 0}}, "r²SCAN+rVV10 against rev-vdW-DF2": {"on_each_member's_sign": {"agree": 2, "disagree": 0}, "on_each_pair's_order": {"agree": 1, "disagree": 0}, "mean_difference": 0.11, "mean_absolute_difference_as_percent_of_the_mean_size": 6.3, "mean_absolute_difference_in_changes_between_members_as_percent_of_their_mean_size": 2.7}, "optB88-vdW against rev-vdW-DF2": {"on_each_member's_sign": {"agree": 2, "disagree": 0}, "on_each_pair's_order": {"agree": 1, "disagree": 0}, "mean_difference": 0.025, "mean_absolute_difference_as_percent_of_the_mean_size": 2.6, "mean_absolute_difference_in_changes_between_members_as_percent_of_their_mean_size": 12.3}, "RPBE against rev-vdW-DF2": {"on_each_member's_sign": {"agree": 2, "disagree": 0}, "on_each_pair's_order": {"agree": 1, "disagree": 0}, "mean_difference": -0.05, "mean_absolute_difference_as_percent_of_the_mean_size": 9.8, "mean_absolute_difference_in_changes_between_members_as_percent_of_their_mean_size": 46.6}}}]}